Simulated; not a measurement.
{"formula": "La2GeO4(CO3)", "space_group": "P-1", "property": "lattice thermal conductivity", "of": {"temperature_K": 600}, "method": {"name": "the phonons' Boltzmann equation with three-phonon, four-phonon and isotope scattering, and wave-like tunnelling between branches, on forces from r²SCAN", "program": "The DFT code, phono3py 4.13 and FourPhonon 1.3, with our own scripts for the force constants", "known_error": "In our test of r²SCAN near 300 K on 7 crystals with such strongly damped phonons, it was typically a factor of 1.4 from the measured value, and mostly too low."}, "notes": ["The crystal is taken as perfectly ordered, and any mixing of its elements on one kind of site, as in a solid solution, would usually lower the conductivity, and greatly if their masses differ widely.", "The conductivity is a mean over directions, for the perfect lattice as it is at 0 K, whether or not that survives to this temperature.", "The force constants were fitted to the forces in 142 randomly displaced supercells, with Born charges found by perturbation theory with r²SCAN.", "The strongest bonds set the cubic forces' share, which says little of a loosely held atom.", "The carriers' medians are weighted by the heat that each mode carries, and that of the free path needn't be the product of the other two. These medians follow whichever modes still carry the heat, so more scattering can raise them.", "Branches are counted from the lowest at each wavevector.", "The phonons' mesh has 343 wavevectors, and a listed mode's share of the heat is that of all its equivalent wavevectors together. The modes nearest Γ also stand for the longer waves that the mesh misses, so their shares, and those of the lowest frequencies, depend on the mesh. The four-phonon rates are sampled at random, so the lifetime and share of a mode that is scattered mostly that way can be far off.", "Tunnelling between branches is in the conductivity, and is left out of the shares of the heat and of the medians.", "An element's sites are numbered in the order in which the structure lists them.", "Wavevectors q are in the reciprocal axes of the conventional cell.", "The remaining notes are on the crystal's structure and ground state.", "The gap in r²SCAN is typically 20 to 30% too narrow, by our tests."], "caution": "Some of these results are doubtful; see the notes after them.", "structure": {"cell": {"a": 6.822, "b": 6.882, "c": 7.107, "alpha": 94.92, "beta": 117.62, "gamma": 90.9}, "sites": [["La", "2i", 0.2105, 0.3665, 0.2922], ["La", "2i", 0.2482, 0.1002, 0.7917], ["Ge", "2i", 0.255, 0.8537, 0.273], ["C", "2i", 0.3225, 0.5961, 0.7697], ["O", "2i", 0.0046, 0.719, 0.0929], ["O", "2i", 0.1589, 0.0323, 0.4018], ["O", "2i", 0.1871, 0.7268, 0.7593], ["O", "2i", 0.2394, 0.4258, 0.665], ["O", "2i", 0.3815, 0.9802, 0.1516], ["O", "2i", 0.4113, 0.6836, 0.4388], ["O", "2i", 0.468, 0.3691, 0.1211]], "relaxed_in": "r²SCAN", "starting_structure": "a guess, made by putting other elements into another crystal's structure, and relaxing or resizing it with learned potentials"}, "values": {"conductivity_W_per_m_K": 1.4, "conductivity_by_axis_W_per_m_K": {"a": 1.4, "b": 1.4, "c": 1.3}, "principal_conductivities_W_per_m_K": [1.2, 1.4, 1.5], "isotopically_pure_conductivity_W_per_m_K": 1.4, "conductivity_in_100_nm_grains_W_per_m_K": 1.3, "conductivity_by_axis_within_one_100_nm_grain_W_per_m_K": {"a": 1.4, "b": 1.2, "c": 1.2}, "frequency_below_which_heat_is_carried_in_100_nm_grains_cm-1": {"50%": 59, "90%": 334}, "percent_of_heat_by_the_lowest_three_branches_in_100_nm_grains": 60, "lattice_thermal_diffusivity_mm2_per_s": 0.5, "isochoric_heat_capacity_MJ_per_m3_K": 2.74, "heat_carriers": {"median_free_path_nm": 5.8, "median_speed_km_per_s": 2.4, "median_lifetime_ps": 2.2, "percent_of_heat_capacity_that_carries_half_the_heat": 0.81}, "frequency_below_which_heat_is_carried_cm-1": {"50%": 51, "90%": 271}, "percent_of_heat_by_frequency_cm-1": {"0 to 50": 49, "50 to 100": 25, "100 to 150": 9, "150 to 200": 4, "200 to 250": 3, "250 to 300": 1, "300 to 350": 1, "350 to 400": 2, "400 to 450": 1, "over 450": 4}, "percent_of_heat_by_branch": {"1": 23, "2": 30, "3": 12, "4": 3, "5": 3, "6": 2, "7 to 66": 27}, "modes_that_carry_the_most_heat": [{"branch": 2, "at": "q = (0, 0, 1/7)", "equivalent_wavevectors": 2, "frequency_cm-1": 23, "speed_km_per_s": 3.0, "lifetime_ps": 18, "percent_of_heat": 2.8}, {"branch": 1, "at": "q = (0, 1/7, 0)", "equivalent_wavevectors": 2, "frequency_cm-1": 16, "speed_km_per_s": 2.4, "lifetime_ps": 28, "percent_of_heat": 2.8}, {"branch": 2, "at": "q = (1/7, 0, 0)", "equivalent_wavevectors": 2, "frequency_cm-1": 24, "speed_km_per_s": 3.2, "lifetime_ps": 12, "percent_of_heat": 2.3}, {"branch": 2, "at": "q = (1/7, 0, −1/7)", "equivalent_wavevectors": 2, "frequency_cm-1": 26, "speed_km_per_s": 3.2, "lifetime_ps": 11, "percent_of_heat": 2.2}, {"branch": 1, "at": "q = (1/7, 0, −1/7)", "equivalent_wavevectors": 2, "frequency_cm-1": 19, "speed_km_per_s": 2.4, "lifetime_ps": 17, "percent_of_heat": 1.9}, {"branch": 3, "at": "q = (0, 1/7, 0)", "equivalent_wavevectors": 2, "frequency_cm-1": 39, "speed_km_per_s": 5.2, "lifetime_ps": 4.0, "percent_of_heat": 1.9}, {"branch": 2, "at": "q = (0, 1/7, 0)", "equivalent_wavevectors": 2, "frequency_cm-1": 20, "speed_km_per_s": 2.9, "lifetime_ps": 12, "percent_of_heat": 1.8}, {"branch": 3, "at": "q = (0, 0, 1/7)", "equivalent_wavevectors": 2, "frequency_cm-1": 42, "speed_km_per_s": 5.1, "lifetime_ps": 3.8, "percent_of_heat": 1.8}], "heat_capacity_weighted_anharmonic_linewidth_percent_of_frequency": 5.6, "cubic_forces_at_classical_thermal_displacements_percent_of_harmonic": 19, "four_phonon_percent_of_heat_carrying_phonons_scattering": 23, "tunnelling_percent_of_conductivity": 38}, "ground_state": {"method": "r²SCAN", "program": "dft", "energy_above_hull_meV_per_atom": 0, "magnetic_order": "none"}, "notes_on_the_results": {"notes": ["The direction of the lowest principal value lies 39° from the normal to a and b.", "The conductivity would be 22% higher without four-phonon scattering, and unchanged in the relaxation-time approximation.", "Our own correction for the longest sound waves, which phono3py's mesh samples poorly, gives 9% of the conductivity.", "The grains' walls are taken to scatter every phonon. The conductivity in grains includes 0.52 W/(m K) of tunnelling, which was calculated again with the walls' scattering added to the modes' widths. The values by axis within one grain include tunnelling.", "Tunnelling isn't calculated again for the mean values without four-phonon scattering and with one isotope of each element, but is held at 0.52 W/(m K).", "By the fitted force constants, the lowest optical mode at Γ is 63 cm⁻¹, with 69% of its kinetic energy on La (45% on La1 and 24% on La2) and 25% on O (10% on O5); and the lowest mode of the waves that double the cell, at q = (0, 0, 1/2), is 45 cm⁻¹, with 71% of its kinetic energy on La (69% on La1) and 21% on O. A mode can be low because its atoms are heavy, so these shares needn't show which atom is held most loosely.", "At 600 K its phonons are strongly damped. Heat then also shifts their frequencies, which is left out, and can change the value by a third or more.", "A separate calculation of its harmonic spectrum, by frozen waves, found no imaginary mode at its own wavevectors."]}, "run_times": {"this_property": ["Drawing of randomly displaced supercells: 4 s on 4 vCPUs (AMD EPYC).", "r²SCAN single point, 118 runs: from 7 s (88 atoms, 4 k-points) to 36 s (110 atoms, 2×2×2 k-mesh) on 16 vCPUs, summing to 30 min.", "r²SCAN single point, 28 runs (66 atoms, 4 k-points): 29 to 32 s each on 4 vCPUs (AMD EPYC), summing to 14 min.", "r²SCAN DFPT permittivity and Born charges with their ground state (22 atoms, 36 k-points, further k-points of its own for the field's response): 21 s on 16 vCPUs (AMD EPYC).", "phono3py and FourPhonon, phonon Boltzmann transport with three-phonon scattering and randomly sampled four-phonon processes, after a fit of force constants to given forces (22 atoms, 343 three-phonon q-points): 20 min on 16 vCPUs (Intel Xeon).", "Together these used 14 vCPU-hours."]}}